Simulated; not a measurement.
{"formula": "CaCuZn", "space_group": "Pnma", "property": "optical response and colour of a metal", "method": {"name": "r²SCAN", "program": "dft", "known_error": "In our tests on 21 metals, its reflectance near 633 nm missed the measured one by 4 percentage points in the median, but by 19 to 28 in copper, TiN and AuAl₂, and in an earlier test by 38 in VN."}, "notes": ["The spectrum is that of independent particles, without local fields or spin–orbit coupling. The free electrons' damping isn't calculated, but taken as 0.1 eV. The transitions between bands are smeared by 0.1 eV, and their lifetimes, which would smooth peaks and dips, are left out.", "A reflectance is a flat surface's at normal incidence, and the colour is that of its mirror reflection in daylight. They and ε are means over polarisations. The film is free-standing and has that mean ε, and the sunlight is AM1.5G. The sphere is far smaller than the wavelength, and a value for a range is a mean over photon energy.", "r²SCAN puts the filled d bands of Cu too high, so any transitions from them begin too low, in a true metal by some tenths of an eV.", "The lowest plasmon is taken as the first energy at which ε₁ rises through zero with an ε₂ under 2, or under 5 if that zero is sharp. The strongest peak of energy loss can lie far higher. Over 8 eV ε₁ often grazes zero, so the plasmon can be many eV wide, and another zero could have counted. Its energy hasn't been tested against measurement."], "structure": {"cell": {"a": 7.204, "b": 4.413, "c": 7.311}, "sites": [["Ca", "4c", 0.0075, 0.25, 0.1953], ["Cu", "4c", 0.3143, 0.25, 0.9108], ["Zn", "4c", 0.1786, 0.25, 0.5845]], "relaxed_in": "r²SCAN", "starting_structure": "a calculated one from the Open Quantum Materials Database"}, "values": {"unscreened_plasma_energy_of_free_electrons_eV": 4.92, "least_unscreened_plasma_energy_over_polarisations_eV": 4.21, "polarisation_of_plasmon_and_onset": "along b", "lowest_plasmon_eV": 11.57, "interband_onset_eV": null, "reflectance_percent": {"450 nm": 66, "550 nm": 70, "633 nm": 68, "650 nm": 67}, "permittivity_at_633_nm": {"ε1": -11, "ε2": 17}, "interband_ε2": {"0.5 eV": 68, "0.75 eV": 47, "1 eV": 31, "1.25 eV": 21, "1.5 eV": 20, "2 eV": 16, "3 eV": 6.1, "5 eV": 3.6}, "plasmonic_quality_−ε1/ε2_at_633_nm": 0.69, "colour_CIELAB": {"L*": 87, "a*": -3, "b*": 3, "C*": 4}, "sunlight_absorbed_by_an_opaque_piece_percent": 29, "daylight_through_a_10_nm_film_percent": 29, "width_of_hyperbolic_range_eV": 0.0, "absorption_of_a_small_sphere_in_water_um2_per_um3": {"400 to 700 nm": 25, "700 to 1350 nm": 4.8}, "mean_interband_ε2_from_800_to_2500_nm": 35}, "ground_state": {"method": "r²SCAN", "program": "dft", "energy_above_hull_meV_per_atom": 10, "magnetic_order": "none"}, "notes_on_the_results": {"notes": ["The free electrons' plasma energy is 4.92 eV (4.4 along a, 6.0 along b and 4.2 along c). The plasmon is given for light polarised along b, where the crystal conducts best. With the transitions between bands, the lowest plasmon lies at 11.57 eV, where that polarisation's ε₁ rises through zero and ε₂, with the free electrons' part, is 0.60.", "For light polarised along b, the ε₂ of the transitions between bands is already over 1 at 0.3 eV, the lowest energy that is looked at, so no onset is given. A clear window, in which it stays under 1 just above the plasmon, is looked for only where the plasmon lies under 5 eV.", "At 633 nm, by axis, ε is −7.9 + 18i along a, −14 + 13i along b and −12 + 19i along c. Depending on the polarisation, it reflects 62% along a, 73% along b and 67% along c, a contrast of 11 points.", "The absorption of a small sphere of it in water has no strong, clear peak between 0.5 and 5 eV, but rises to 112 μm² per μm³ by 5 eV. The sphere's plasmon needs ε₁ near −3.5 and a small ε₂."]}, "run_times": {"this_property": ["r²SCAN single point with independent-particle optics (12 atoms, 250 k-points, 172 bands, k·p interpolation between the k-points): 2.5 min on 4 vCPUs (AMD EPYC)."]}}